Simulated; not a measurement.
{"formula": "Rb2WCl2F4", "space_group": "C2/m", "property": "relaxed structure and formation energy", "method": {"name": "r²SCAN+U (U = 3 eV on W)", "program": "dft", "known_error": "On oxides and halides with a U in our tests, it missed measured formation enthalpies by 0.03 eV per atom and volumes by 1% on average. Its competing phases and elements may have used any of our builds. Put on one zero, their energies agreed within 0.13 meV per atom in nine of ten, but about one magnetic run in fifty ended in another state."}, "notes": ["The values with spin–orbit coupling rest on a further run, with no atom moved and the spins started along c. All the others leave it out.", "The hull is built from a list of measured and predicted phases of these elements, in the same method. Most of those were relaxed by a learned potential and then loosely by DFT, which in a few left the potential's cell as it was.", "The energies of the metals with a U, and of O₂, F₂ and Cl₂, each have a shift that is fitted to measured formation enthalpies.", "In our tests on fluorides of Cr and Co, the method favoured the metal's higher valence by about 0.2 eV per metal atom, which bears on the energy above the hull.", "The formation energy is relative to bcc Rb, W's fitted energy, Cl₂'s fitted energy and F₂'s fitted energy.", "Our list of phases has no other structure of this formula, so none was compared.", "Its gap is called direct or indirect in the zone of the magnetic cell, which is twice as large as the crystal's primitive cell and folds its bands.", "The formation energy isn't corrected for spin–orbit coupling.", "The gap in r²SCAN+U may be too narrow, but a U on Mo or W can also open a gap in a crystal that is really a metal.", "The magnetic orders were compared without spin–orbit coupling, which is strong on W, and can change which is lowest.", "r²SCAN+U can choose the wrong magnetic order, or give one to a crystal that really has none."], "caution": "Some of these results are doubtful; see the notes after them.", "values": {"formation_energy_eV_per_atom": -2.551, "energy_above_hull_meV_per_atom": 0, "band_gap_eV": 2.71, "gap_is_direct": true, "least_direct_gap_eV": 2.71, "density_g_per_cm3": 4.25, "volume_Å3_per_atom": 21.78, "magnetic_order": "antiferromagnetic", "kind_of_order_is_decided_in_this_method": false, "net_moment_μB_per_formula_unit": 0.0, "band_gap_with_spin_orbit_eV": 2.69, "dimensions_of_bonding": 3, "is_polar": false, "nearest_neighbours_Å": {"W–F": 1.95, "W–Cl": 2.45, "Rb–F": 2.92}, "neighbours": {"Rb": "4 F (2 at 2.92 and 2 at 2.95 Å) and 4 Cl (2 at 3.27, 1 at 3.35 and 1 at 3.38 Å)", "W": "4 F at 1.95 Å and 2 Cl at 2.45 Å [WF₄Cl₂ octahedron]", "Cl": "1 W at 2.45 Å and 4 Rb (2 at 3.27, 1 at 3.35 and 1 at 3.38 Å)", "F": "1 W at 1.95 Å and 2 Rb at 2.92 and 2.95 Å"}, "shortest_distances_of_other_pairs_Å": {"Rb–Rb": 3.69}, "lowest_mixture_of_other_formulas": [{"formula": "Rb2WF6", "space_group": "P-3m1", "share_of_atoms": 0.667, "formation_energy_eV_per_atom": -2.972, "structure_is_from": "our own calculations"}, {"formula": "Rb2WCl6", "space_group": "Fm-3m", "share_of_atoms": 0.333, "formation_energy_eV_per_atom": -1.668, "structure_is_from": "the Materials Project"}], "energy_above_that_mixture_meV_per_atom": -14}, "structure": {"cell": {"a": 12.167, "b": 6.243, "c": 5.169, "beta": 93.28}, "sites": [["Rb", "4i", 0.3598, 0, 0.3432], ["W", "2a", 0, 0, 0], ["Cl", "4i", 0.1826, 0, 0.823], ["F", "8j", 0.0496, 0.2266, 0.2397]], "relaxed_in": "r²SCAN+U (U = 3 eV on W)", "before_relaxation": {"source": "a calculated one from the Alexandria database", "space_group": "C2/m", "cell": {"a": 12.514, "b": 6.311, "c": 5.347, "beta": 93.69}, "sites": [["Rb", "4i", 0.3582, 0, 0.354], ["W", "2a", 0, 0, 0], ["Cl", "4i", 0.1815, 0, 0.8364], ["F", "8j", 0.0471, 0.229, 0.2406]]}}, "notes_on_the_results": {"notes": ["DFT reaches this structure both by itself and after a learned potential has taken the relaxation's first steps. No distortion of lower symmetry was looked for, except any that an order of spins or orbitals brings, so the crystal may be unstable against one.", "The lowest orders that were compared lie within 1 meV per magnetic atom of each other, so in this method the crystal would order only below about 10 K, if at all, unless other pairs of spins couple more strongly.", "The magnetic order is undecided, since the lowest states are too close to rank with confidence.", "The gap depends on the order: in r²SCAN+U and on the same k-points, another state, with a net moment of 2.0 μB per formula unit, has a gap that is 0.12 eV narrower.", "Occupations of the d shells' natural orbitals, out of 1 for each spin, with U = 3 eV on W: W, majority 0.99, 0.98, 0.32, 0.29, 0.21 and minority 0.29, 0.27, 0.17, 0.14, 0.13.", "The electrons with a U may settle in several states, and this is the lowest that a search found in this cell."]}, "run_times": {"relaxation_and_ground_state": ["The learned potential PET-MAD, first guess at the structure, which DFT may not use (9 atoms): 13 s on 4 vCPUs (Intel Xeon).", "r²SCAN+U single point, 15 runs: from 7 s (9 atoms, 36 k-points, light settings) to 24 s (18 atoms, 18 k-points, spin-polarised, light settings) on 4 vCPUs (Intel Xeon), summing to 4.0 min.", "r²SCAN+U single point, 3 runs (spin-polarised): from 6 s (9 atoms, 192 k-points) to 16 s (18 atoms, 96 k-points) on 16 vCPUs, summing to 29 s.", "r²SCAN+U search for the lowest filling of the orbitals, 3 runs (spin-polarised, light settings): from 40 s (18 atoms, 8 k-points) to 66 s (9 atoms, 18 k-points) on 4 vCPUs (Intel Xeon), summing to 2.6 min.", "r²SCAN+U relaxation, 2 runs (9 atoms, spin-polarised): 11 s (36 k-points, 4 steps) and 34 s (48 k-points, 6 steps) on 16 vCPUs (Intel Xeon).", "r²SCAN+U single point with band energies, 3 runs (18 atoms, spin-polarised): from 7 s (18 k-points, bands at 11 k-points) to 27 s (96 k-points, bands at 82 k-points) on 16 vCPUs (AMD EPYC), summing to 44 s.", "r²SCAN+U+SOC single point with band energies (18 atoms, 18 k-points, bands at 11 k-points): 17 s on 16 vCPUs (AMD EPYC).", "Together these used 63 vCPU-minutes."]}}